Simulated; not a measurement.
{"formula": "PtZn4", "space_group": "I4/m", "property": "electric field gradients and quadrupole couplings", "method": {"name": "r²SCAN", "program": "dft", "known_error": "These runs use's own PAW data, which differ from the ground state's."}, "notes": ["The gradients are for atoms at rest. Vzz is the tensor's principal value of largest size. A coupling is the size of eQVzz/h, for the isotope's tabulated quadrupole moment Q (Stone, IAEA, INDC(NDS)-0833, 2021).", "Spin–orbit coupling is left out, which can move the gradients at and beside Pt. In our tests it moved some heavy elements' by next to nothing, and Bi's in Bi₂Se₃ by over half.", "We haven't compared a gradient at Pt with measurement, so the known error doesn't cover it."], "caution": "Some of these results are doubtful; see the notes after them.", "structure": {"cell": {"a": 6.088, "c": 3.769}, "sites": [["Pt", "2a", 0, 0, 0], ["Zn", "8h", 0.2016, 0.398, 0]], "relaxed_in": "r²SCAN", "starting_structure": "a calculated one from the Alexandria database"}, "values": {"sites": {"Pt": {"Vzz_1e21_V_per_m2": 6.29, "asymmetry": 0.0, "Vzz_axis": "along c"}, "Zn": {"Vzz_1e21_V_per_m2": 3.59, "asymmetry": 0.89, "isotope": "67Zn", "quadrupole_coupling_size_MHz": 10.6, "highest_NQR_line_MHz": 2.86}}}, "ground_state": {"method": "r²SCAN", "program": "dft", "energy_above_hull_meV_per_atom": 25, "magnetic_order": "none"}, "notes_on_the_results": {"notes": ["By Löwdin's projections in the DFT code, Pt's d orbitals hold 9.38 electrons, and dxy + dx²−y² − (dxz + dyz)/2 − dz² is 0.00, with z along the axis of Vzz. These counts move charge from anions to cations, so they compare only between sites with like neighbours, and to about 0.03 electron. A positive imbalance makes Vzz more positive, but uneven p orbitals, which aren't counted, often outweigh it.", "The gradient at Pt is what is left of large parts that cancel.", "At Zn, a coarser mesh of k-points may change the gradient by up to a quarter, or by 0.04 × 10²¹ V/m² where it is small.", "Where the asymmetry is near 1, Vzz's sign and axis say little."]}, "run_times": {"this_property": ["r²SCAN single point with electric field gradients (5 atoms, 6,000 k-points): 31 s on 4 vCPUs (Intel Xeon).", "r²SCAN single point with electric field gradients on a coarser k-mesh as a check (5 atoms, 2,916 k-points): 17 s on 4 vCPUs (Intel Xeon).", "r²SCAN single point (5 atoms, 1,296 k-points): 12 s on 4 vCPUs (AMD EPYC).", "Together these used 4.0 vCPU-minutes."]}}